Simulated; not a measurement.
{"formula": "Ti3Mo2Pt", "space_group": "Cmmm", "property": "electric field gradients and quadrupole couplings", "method": {"name": "r²SCAN", "program": "dft", "known_error": "These runs use's own PAW data, which differ from the ground state's."}, "notes": ["The gradients are for atoms at rest. Vzz is the tensor's principal value of largest size. A coupling is the size of eQVzz/h, for the isotope's tabulated quadrupole moment Q (Stone, IAEA, INDC(NDS)-0833, 2021). A site's number counts its element's sites in the structure's order.", "Spin–orbit coupling is left out, which can move the gradients at and beside Pt. In our tests it moved some heavy elements' by next to nothing, and Bi's in Bi₂Se₃ by over half.", "We haven't compared a gradient at Pt with measurement, so the known error doesn't cover it."], "caution": "Some of these results are doubtful; see the notes after them.", "structure": {"cell": {"a": 4.438, "b": 13.329, "c": 6.294}, "sites": [["Ti", "4k", 0, 0, 0.2468], ["Ti", "8n", 0, 0.3345, 0.2442], ["Mo", "2b", 0.5, 0, 0], ["Mo", "2c", 0.5, 0, 0.5], ["Mo", "4i", 0, 0.1683, 0], ["Pt", "4j", 0, 0.1662, 0.5]], "relaxed_in": "r²SCAN", "starting_structure": "a calculated one from the Alexandria database"}, "values": {"sites": {"Ti1": {"Vzz_1e21_V_per_m2": 0.4, "asymmetry": 0.69, "isotope": "49Ti", "quadrupole_coupling_size_MHz": 2.38, "highest_NQR_line_MHz": 0.485}, "Ti2": {"Vzz_1e21_V_per_m2": 0.4, "asymmetry": 0.57, "isotope": "49Ti", "quadrupole_coupling_size_MHz": 2.39, "highest_NQR_line_MHz": 0.494}, "Mo1": {"Vzz_1e21_V_per_m2": 1.77, "asymmetry": 0.97, "isotope": "95Mo", "quadrupole_coupling_size_MHz": 0.943, "highest_NQR_line_MHz": 0.251}, "Mo2": {"Vzz_1e21_V_per_m2": -9.44, "asymmetry": 0.01, "isotope": "95Mo", "quadrupole_coupling_size_MHz": 5.02, "highest_NQR_line_MHz": 1.51}, "Mo3": {"Vzz_1e21_V_per_m2": 9.71, "asymmetry": 0.12, "isotope": "95Mo", "quadrupole_coupling_size_MHz": 5.17, "highest_NQR_line_MHz": 1.55}, "Pt": {"Vzz_1e21_V_per_m2": -13.3, "asymmetry": 0.08, "Vzz_axis": "along c"}}}, "ground_state": {"method": "r²SCAN", "program": "dft", "energy_above_hull_meV_per_atom": 41, "magnetic_order": "none"}, "notes_on_the_results": {"notes": ["By Löwdin's projections in the DFT code, Pt's d orbitals hold 8.87 electrons, and dxy + dx²−y² − (dxz + dyz)/2 − dz² is +0.03, with z along the axis of Vzz. These counts move charge from anions to cations, so they compare only between sites with like neighbours, and to about 0.03 electron. A positive imbalance makes Vzz more positive, but uneven p orbitals, which aren't counted, often outweigh it.", "The gradient at Pt is what is left of large parts that cancel.", "At Ti1, Ti2, Mo1, Mo2 and Mo3, a coarser mesh of k-points may change the gradient by up to a quarter, or by 0.04 × 10²¹ V/m² where it is small.", "Where the asymmetry is near 1, Vzz's sign and axis say little."]}, "run_times": {"this_property": ["r²SCAN single point with electric field gradients (12 atoms, 1,050 k-points): 52 s on 4 vCPUs (Intel Xeon).", "r²SCAN single point with electric field gradients on a coarser k-mesh as a check (12 atoms, 480 k-points): 72 s on 4 vCPUs (Intel Xeon).", "r²SCAN single point (12 atoms, 480 k-points): 51 s on 4 vCPUs (AMD EPYC).", "Together these used 12 vCPU-minutes."]}}